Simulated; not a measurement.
{"material": "P-3m1 Ag₂F(10-10) on Fm-3m Pd(100)", "family": "joints between two conductors", "design": {"substrate": "Pd", "film": "Ag2F", "fit": 1}, "method": "One abrupt interface between two stoichiometric slabs in vacuum, at 0 K, with the film strained to the substrate. Indices are on the axes of each space group's standard setting. Each crystal was relaxed beforehand in r²SCAN+rVV10 in VASP. The learned potential PET-MAD ranked its faces and endings, and with D3 chose the arrangement, and but for magnetic metals and some other magnets set the film's thinning and inner displacements and each slab's far face, which DFT holds as they are. r²SCAN+rVV10 in our DFT code (PAW, 480 eV, dipole correction) relaxed up to 6 Å on each side of the interface, and the same atoms of each slab alone, for up to three pairs of endings. The values are those of the pair with the highest work of separation less the cost of its two cuts, which is the potential's less what the bare slabs gain in DFT.", "check_against_measurements": {"summary": "The works were compared with published values for 30 pairs. The 6 pairs of solid elements, whose values rest on estimated surface energies, were 0.27 J/m² off (root mean square), but the 24 of a metal on a carbide, nitride or boride, mostly measured as liquid drops and then raised by 28% (the median by which the solid metals' calculated surface energies exceed their liquids' measured surface tensions), were 1.3 J/m² too high on average, and their differences hardly beat predicting none (1.15 against 1.26 J/m²). The work functions of 41 faces, nearly all of elements, were 0.31 eV off, and 0.11 eV too low on average. Works between other compounds, and the distance, are unchecked. About a fifth of the library was added after this comparison: most of its magnets, ordered alloys and semimetals, every crystal of over 24 atoms, and those with Pr, Nd or a noble gas.", "properties": {"work of separation": {"bar": "missed, with an error in a change of 1.18 J/m², against a bar of 0.45 and 1.44 for predicting no change", "least_change_taken_as_resolved": "1.45 J/m²"}, "contact potential": {"bar": "missed, with an error in a change of 0.41 eV, against a bar of 0.30 and 0.82 for predicting no change", "least_change_taken_as_resolved": "0.45 eV"}}}, "warnings": ["Nothing tests how far the two crystals would react in time, or whether this interface could be grown. Other faces, endings or oxygen contents can give very different values."], "caution": "Some of these results are doubtful; see the notes after them.", "substrate": {"formula": "Pd", "space_group": "Fm-3m", "lattice_lengths_A": [3.897, 3.897, 3.897], "face": "(100)", "cells_in_the_ending": 1, "outer_planes_before_relaxing": "Pd, Pd at 1.9 Å", "bare_work_function_eV": 5.17}, "film": {"formula": "Ag2F", "space_group": "P-3m1", "lattice_lengths_A": [2.97, 2.97, 5.714], "face": "(10-10)", "cells_in_the_ending": 1, "outer_planes_before_relaxing": "Ag, F at 0.9 Å, Ag at 1.7 Å, Ag at 2.6 Å", "on_the_relaxed_bare_face": "each element's outermost atom lies at a depth of 0.0 Å for F and 0.2 Å for Ag", "note": "The lattice lengths are the unstrained crystal's, and the bare levels the strained film's.", "bare_work_function_eV": 5.02}, "fit": "4 cells of Ag₂F(10-10) on 9 of Pd(100), with [2-423] along [011], in 68.3 Å² and 114 atoms; the film is strained by +2.3% and −1.6% in the plane and −0.5% along its normal", "values": {"work_of_separation_J_per_m2": 1.82, "shortest_distance_across_A": 2.26, "contact_potential_eV": -0.15}, "standard_errors": {}, "definitions": {"work_of_separation_J_per_m2": "The energy to part the interface into two relaxed slabs, with the film still strained.", "shortest_distance_across_A": "The shortest distance between an atom of the substrate and one of the film.", "contact_potential_eV": "The film's work function less the substrate's, on the bare faces that join."}, "search": ["the learned potential PET-MAD, with D3's dispersion, relaxed 32 placings, and has a work of separation of 1.91 J/m² for this one", "Ag₂F ends, before relaxing and in one cell of its face, in Ag, F at 0.9 Å, Ag at 1.7 Å, Ag at 2.6 Å"], "other_endings": [], "bonding": "shortest distance across 2.26 Å (F–Pd, the film's atom first); contacts within 1.17 times their covalent radii and 0.7 Å of both atoms' shortest: F–Pd 2.9 per nm² at 2.26 Å, Ag–Pd 23.4 per nm² at 2.61–3.17 Å", "structure": {"cell_A": [[8.267, 0.0, 0.0], [0.0, 8.267, 0.0], [0.0, 0.0, 38.4]], "symbols": "Pd Pd Pd Pd Pd Pd Pd Pd Pd Pd Pd Pd Pd Pd Pd Pd Pd Pd Pd Pd Pd Pd Pd Pd Pd Pd Pd Pd Pd Pd Pd Pd Pd Pd Pd Pd Pd Pd Pd Pd Pd Pd Pd Pd Pd Pd Pd Pd Pd Pd Pd Pd Pd Pd Ag F Ag Ag F Ag Ag F Ag Ag F Ag Ag F Ag Ag F Ag Ag F Ag Ag F Ag Ag F Ag Ag F Ag Ag F Ag Ag F Ag Ag F Ag Ag F Ag Ag F Ag Ag F Ag Ag F Ag Ag F Ag Ag F Ag Ag F Ag", "substrate_atoms": 54, "positions_from_the_learned_potential_A": [[1.38, 1.38, 7.61], [0.0, 0.0, 9.53], [1.38, 1.38, 11.46], [8.26, 0.01, 13.4], [1.36, 1.41, 15.36], [8.18, 0.09, 17.32], [1.38, 4.13, 7.61], [0.0, 2.76, 9.53], [1.38, 4.13, 11.46], [0.0, 2.76, 13.39], [1.39, 4.16, 15.34], [8.22, 2.87, 17.26], [1.38, 6.89, 7.61], [0.0, 5.51, 9.53], [1.38, 6.89, 11.46], [0.01, 5.52, 13.39], [1.36, 6.94, 15.34], [0.04, 5.6, 17.34], [4.14, 1.38, 7.61], [2.76, 0.0, 9.53], [4.14, 1.38, 11.46], [2.74, 0.01, 13.38], [4.1, 1.38, 15.33], [2.73, 0.02, 17.31], [4.14, 4.13, 7.61], [2.76, 2.76, 9.53], [4.14, 4.13, 11.46], [2.75, 2.76, 13.4], [4.16, 4.1, 15.33], [2.75, 2.81, 17.31], [4.14, 6.89, 7.61], [2.76, 5.51, 9.53], [4.14, 6.89, 11.46], [2.75, 5.51, 13.38], [4.13, 6.87, 15.25], [2.82, 5.59, 17.16], [6.89, 1.38, 7.61], [5.51, 0.0, 9.53], [6.89, 1.38, 11.46], [5.52, 8.26, 13.39], [6.88, 1.38, 15.35], [5.43, 8.17, 17.13], [6.89, 4.13, 7.61], [5.51, 2.76, 9.53], [6.89, 4.13, 11.46], [5.51, 2.74, 13.39], [6.9, 4.12, 15.31], [5.49, 2.68, 17.37], [6.89, 6.89, 7.61], [5.51, 5.51, 9.53], [6.89, 6.89, 11.46], [5.52, 5.49, 13.38], [6.92, 6.87, 15.32], [5.58, 5.41, 17.23], [6.0, 4.98, 30.63], [3.69, 5.22, 30.79], [7.83, 3.14, 29.65], [7.45, 5.59, 28.34], [5.07, 5.91, 27.89], [7.06, 1.85, 26.82], [6.51, 4.48, 25.92], [4.19, 4.67, 25.07], [8.13, 2.82, 24.31], [7.52, 5.46, 23.37], [5.32, 5.63, 22.59], [7.11, 1.83, 21.86], [6.89, 4.11, 19.49], [6.51, 6.57, 20.0], [0.55, 2.04, 19.69], [3.93, 2.91, 30.63], [1.62, 3.16, 30.79], [5.76, 1.08, 29.65], [5.39, 3.53, 28.34], [3.0, 3.85, 27.89], [4.99, 8.05, 26.82], [4.44, 2.41, 25.92], [2.12, 2.6, 25.07], [6.06, 0.76, 24.27], [5.49, 3.43, 23.39], [3.22, 3.5, 22.51], [5.23, 7.88, 21.68], [4.66, 2.41, 20.8], [4.32, 4.5, 19.98], [6.36, 0.85, 19.36], [1.86, 0.84, 30.63], [7.83, 1.09, 30.79], [3.69, 7.28, 29.65], [3.32, 1.46, 28.34], [0.94, 1.78, 27.89], [2.92, 5.98, 26.82], [2.38, 0.34, 25.92], [0.06, 0.54, 25.07], [4.0, 6.94, 24.2], [3.49, 1.28, 23.3], [1.24, 1.44, 22.19], [3.06, 5.72, 21.64], [2.69, 0.04, 20.81], [2.88, 1.93, 19.43], [4.25, 6.78, 19.18], [8.06, 7.05, 30.63], [5.76, 7.29, 30.79], [1.63, 5.21, 29.65], [1.25, 7.66, 28.34], [7.14, 7.98, 27.89], [0.86, 3.91, 26.82], [0.31, 6.54, 25.92], [6.26, 6.74, 25.07], [1.92, 4.89, 24.25], [1.42, 7.48, 23.3], [7.47, 7.74, 22.51], [0.85, 3.8, 21.84], [0.34, 6.29, 20.82], [0.87, 7.99, 19.37], [1.75, 4.51, 19.3]], "relaxed_positions_A": [[1.38, 1.38, 7.61], [0.0, 0.0, 9.53], [1.38, 1.38, 11.46], [8.27, 0.01, 13.39], [1.36, 1.4, 15.37], [8.19, 0.04, 17.32], [1.38, 4.13, 7.61], [0.0, 2.76, 9.53], [1.38, 4.13, 11.46], [0.01, 2.75, 13.4], [1.39, 4.15, 15.35], [8.22, 2.83, 17.3], [1.38, 6.89, 7.61], [0.0, 5.51, 9.53], [1.38, 6.89, 11.46], [0.02, 5.51, 13.39], [1.37, 6.93, 15.34], [0.02, 5.55, 17.36], [4.14, 1.38, 7.61], [2.76, 0.0, 9.53], [4.14, 1.38, 11.46], [2.74, 0.01, 13.38], [4.1, 1.38, 15.33], [2.75, 0.0, 17.34], [4.14, 4.13, 7.61], [2.76, 2.76, 9.53], [4.14, 4.13, 11.46], [2.75, 2.76, 13.39], [4.16, 4.1, 15.33], [2.75, 2.82, 17.31], [4.14, 6.89, 7.61], [2.76, 5.51, 9.53], [4.14, 6.89, 11.46], [2.76, 5.51, 13.39], [4.13, 6.88, 15.25], [2.82, 5.57, 17.16], [6.89, 1.38, 7.61], [5.51, 0.0, 9.53], [6.89, 1.38, 11.46], [5.52, 8.26, 13.39], [6.88, 1.37, 15.35], [5.44, 8.18, 17.14], [6.89, 4.13, 7.61], [5.51, 2.76, 9.53], [6.89, 4.13, 11.46], [5.51, 2.74, 13.39], [6.91, 4.12, 15.3], [5.5, 2.71, 17.38], [6.89, 6.89, 7.61], [5.51, 5.51, 9.53], [6.89, 6.89, 11.46], [5.52, 5.5, 13.38], [6.92, 6.86, 15.32], [5.59, 5.42, 17.24], [5.99, 4.99, 30.64], [3.69, 5.23, 30.8], [7.83, 3.15, 29.66], [7.45, 5.6, 28.35], [5.07, 5.92, 27.9], [7.05, 1.86, 26.83], [6.51, 4.49, 25.93], [4.19, 4.68, 25.08], [8.11, 2.85, 24.32], [7.52, 5.48, 23.37], [5.27, 5.67, 22.64], [7.11, 1.86, 21.86], [6.91, 4.09, 19.54], [6.49, 6.57, 20.1], [0.61, 2.03, 19.74], [3.93, 2.92, 30.64], [1.62, 3.16, 30.8], [5.76, 1.09, 29.66], [5.38, 3.54, 28.35], [3.0, 3.86, 27.9], [4.99, 8.06, 26.83], [4.44, 2.42, 25.93], [2.12, 2.61, 25.08], [6.05, 0.79, 24.28], [5.48, 3.45, 23.38], [3.2, 3.52, 22.56], [5.24, 7.92, 21.69], [4.66, 2.4, 20.8], [4.27, 4.5, 20.06], [6.4, 0.91, 19.35], [1.86, 0.85, 30.64], [7.82, 1.1, 30.8], [3.69, 7.29, 29.66], [3.32, 1.47, 28.35], [0.94, 1.79, 27.9], [2.92, 5.99, 26.83], [2.38, 0.35, 25.93], [0.06, 0.55, 25.08], [3.98, 6.97, 24.24], [3.48, 1.29, 23.29], [1.23, 1.45, 22.25], [3.03, 5.73, 21.68], [2.7, 0.03, 20.81], [2.91, 1.9, 19.38], [4.28, 6.75, 19.2], [8.06, 7.05, 30.64], [5.76, 7.3, 30.8], [1.63, 5.22, 29.66], [1.25, 7.67, 28.35], [7.14, 7.99, 27.9], [0.85, 3.92, 26.83], [0.31, 6.55, 25.93], [6.26, 6.75, 25.08], [1.9, 4.91, 24.27], [1.42, 7.49, 23.3], [7.44, 7.75, 22.56], [0.83, 3.83, 21.85], [0.35, 6.31, 20.83], [0.85, 8.01, 19.36], [1.74, 4.51, 19.31]], "largest_force_eV_per_A": 0.022}, "notes_on_the_results": {"warnings": ["The joined cell has rearranged, moving an atom of Ag in Ag₂F by 1.4 Å, and another search could end elsewhere."]}, "run_times": ["structure search with the learned potential PET-MAD and D3 (114 atoms): 207 s on 16 vCPUs (AMD EPYC).", "r²SCAN+rVV10 relaxation of a slab in our DFT code, 3 runs (54 to 114 atoms): 34 to 239 s each on 16 vCPUs (AMD EPYC).", "r²SCAN+rVV10 single point of a slab in our DFT code, 3 runs (54 to 114 atoms): 75 to 326 s each on 16 vCPUs (AMD EPYC)."]}